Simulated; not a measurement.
{"formula": "RbAuNpSe3", "space_group": "Cmcm", "property": "Mössbauer parameters", "of": {"nucleus": "237Np"}, "method": {"name": "r²SCAN+rVV10", "program": "dft", "known_error": "In our tests its isomer shifts missed 6 measured ones by 6 mm/s on average, of a range of 92."}, "notes": ["The parameters are for atoms at rest. They are calculated with harder PAW data than usual. Velocities are for the γ ray of 59.54 keV. The coupling is eQVzz, for the ground level's tabulated quadrupole moment Q of +3886 mb (Stone, IAEA, INDC(NDS)-0833, 2021).", "The isomer shift is against NpAl₂, from the density at the nucleus by a straight line that is fitted to the measured shifts of 6 sites. So few sites, of which only one is in a metal, make the known error itself unsure. The one of Np(VI) was missed by 16 mm/s when it was left out of the fit. We haven't compared this nucleus's calculated couplings with measured ones.", "Spin–orbit coupling is left out, which can move the gradients at and beside Au and Np. In our tests it moved some heavy elements' by next to nothing, and Bi's in Bi₂Se₃ by over half.", "The gradients are those of the magnetic state, whose order, uneven filling of the orbitals or slight distortion can give a site a gradient or an asymmetry that the structure's symmetry forbids.", "The remaining notes are on the crystal's structure and ground state.", "A partly filled 5f shell has several states in r²SCAN, and a calculation can end in one that is up to 0.1 eV per atom above the lowest, with another gap and another ranking of the magnetic orders.", "The ground state's moments on neptunium are the spins alone, without the orbital moments that spin–orbit coupling brings. The real moments on neptunium, and their order, may be quite different, or they may vanish.", "r²SCAN puts the filled 5f levels of neptunium too high and the empty ones too low, so the real gap may be much wider than r²SCAN's.", "r²SCAN+rVV10 can choose the wrong magnetic order, or give one to a crystal that really has none."], "caution": "The crystal's structure or ground state is in some doubt; see the notes after the results.", "structure": {"cell": {"a": 4.186, "b": 14.936, "c": 10.687}, "sites": [["Rb", "4c", 0, 0.2515, 0.25], ["Au", "4c", 0, 0.5438, 0.25], ["Np", "4a", 0, 0, 0], ["Se", "4c", 0, 0.9335, 0.25], ["Se", "8f", 0, 0.3722, 0.5421]], "relaxed_in": "r²SCAN+rVV10", "starting_structure": "a calculated one from the Open Quantum Materials Database"}, "values": {"sites": {"Np": {"isomer_shift_mm_per_s": 5, "quadrupole_coupling_mm_per_s": null}}}, "ground_state": {"method": "r²SCAN+rVV10", "program": "dft", "energy_above_hull_meV_per_atom": 0, "magnetic_order": "antiferromagnetic"}, "notes_on_the_results": {"notes": ["At Np the calculation gives a quadrupole coupling eQVzz of +19.09 mm/s, from Vzz = +9.75 at 46° to its shortest bond (to Se) and η = 0.33, with Vzz in 10²¹ V/m².", "No quadrupole coupling is given as a value, since the f shell may be partly filled, and this calculation can't be relied on for which of its orbitals are filled.", "No hyperfine field is given, since at Np it usually comes mostly from the 5f electrons' orbital moment, which needs spin–orbit coupling.", "The remaining notes are on the crystal's structure and ground state.", "The ground state's band edges weren't searched for again with spin–orbit coupling, so its gap with that may be too wide."]}, "run_times": {"this_property": ["r²SCAN+rVV10 single point with electric field gradients (24 atoms, 60 k-points, spin-polarised, 800 eV cutoff): 15 min on 32 vCPUs (Intel Xeon)."]}}